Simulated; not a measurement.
{"formula": "Y6Ag5Sn", "space_group": "Immm", "property": "optical response and colour of a metal", "method": {"name": "r²SCAN", "program": "dft", "known_error": "In our tests on 21 metals, its reflectance near 633 nm missed the measured one by 4 percentage points in the median, but by 19 to 28 in copper, TiN and AuAl₂, and in an earlier test by 38 in VN."}, "notes": ["The spectrum is that of independent particles, without local fields or spin–orbit coupling. The free electrons' damping isn't calculated, but taken as 0.1 eV. The transitions between bands are smeared by 0.1 eV, and their lifetimes, which would smooth peaks and dips, are left out.", "A reflectance is a flat surface's at normal incidence, and the colour is that of its mirror reflection in daylight. They and ε are means over polarisations. The film is free-standing and has that mean ε, and the sunlight is AM1.5G. The sphere is far smaller than the wavelength, and a value for a range is a mean over photon energy. The dip is the lowest clear local minimum from 390 to 750 nm, and its place is only rough.", "r²SCAN puts the filled d bands of Ag too high, so any transitions from them begin too low, in a true metal by some tenths of an eV.", "The lowest plasmon is taken as the first energy at which ε₁ rises through zero with an ε₂ under 2, or under 5 if that zero is sharp. The strongest peak of energy loss can lie far higher. Over 8 eV ε₁ often grazes zero, so the plasmon can be many eV wide, and another zero could have counted. Its energy hasn't been tested against measurement."], "values": {"unscreened_plasma_energy_of_free_electrons_eV": 3.01, "least_unscreened_plasma_energy_over_polarisations_eV": 2.57, "polarisation_of_plasmon_and_onset": "along c", "lowest_plasmon_eV": 11.53, "interband_onset_eV": null, "reflectance_percent": {"450 nm": 36, "550 nm": 43, "633 nm": 46, "650 nm": 47}, "permittivity_at_633_nm": {"ε1": -1.4, "ε2": 11}, "dip_in_reflectance": {"wavelength_nm": 420, "reflectance_percent": 35}, "interband_ε2": {"0.5 eV": 84, "0.75 eV": 33, "1 eV": 20, "1.25 eV": 17, "1.5 eV": 13, "2 eV": 11, "3 eV": 8.7, "5 eV": 5.2}, "plasmonic_quality_−ε1/ε2_at_633_nm": 0.12, "colour_CIELAB": {"L*": 71, "a*": 0, "b*": 8, "C*": 8}, "sunlight_absorbed_by_an_opaque_piece_percent": 46, "daylight_through_a_10_nm_film_percent": 41, "width_of_hyperbolic_range_eV": 0.0, "absorption_of_a_small_sphere_in_water_um2_per_um3": {"400 to 700 nm": 23, "700 to 1350 nm": 9.0}, "mean_interband_ε2_from_800_to_2500_nm": 28}, "structure": {"cell": {"a": 5.15, "b": 7.322, "c": 15.522}, "sites": [["Y", "4g", 0, 0.2435, 0], ["Y", "8l", 0, 0.2538, 0.3309], ["Ag", "2b", 0, 0.5, 0.5], ["Ag", "4i", 0, 0, 0.1657], ["Ag", "4j", 0.5, 0, 0.3305], ["Sn", "2c", 0.5, 0.5, 0]], "relaxed_in": "r²SCAN", "starting_structure": "a calculated one from the Alexandria database"}, "ground_state": {"method": "r²SCAN", "program": "dft", "energy_above_hull_meV_per_atom": 33, "magnetic_order": "none"}, "notes_on_the_results": {"notes": ["The free electrons' plasma energy is 3.01 eV (3.1 along a, 2.6 along b and 3.3 along c). The plasmon is given for light polarised along c, where the crystal conducts best. That polarisation's ε₁ first rises through zero at 2.54 eV, but with an ε₂ of 8.3 that is too damped to count as a plasmon. The lowest zero that is sharp, or has little loss, is the plasmon at 11.53 eV.", "Up to 8 eV, the mean ε₂ of the transitions between bands has local peaks of 10 at 3.4 eV and 6.7 at 5.6 eV. For light polarised along c, the ε₂ of the transitions between bands is already over 1 at 0.3 eV, the lowest energy that is looked at, so no onset is given. A clear window, in which it stays under 1 just above the plasmon, is looked for only where the plasmon lies under 5 eV.", "Between 0.5 and 5 eV, a small sphere of it in water absorbs with its most prominent peak at 4.84 eV, where its cross-section for each volume is 71 μm² per μm³ and ε is −0.89 + 5.5i for the polarisation that absorbs most. The sphere's plasmon needs ε₁ near −3.5 and a small ε₂.", "From 5.56 eV to 5.76 eV, ε₁ is negative for one polarisation and positive for another, and that is the widest of several such stretches. But to count as hyperbolic it has to be larger in size than ε₂ in both, and no such range is 0.05 eV wide. Within that stretch it comes nearest at 5.63 eV, where ε is −0.33 + 7.0i along a, 0.33 + 6.6i along b and −0.17 + 6.6i along c."]}, "run_times": {"this_property": ["r²SCAN single point with independent-particle optics (12 atoms, 192 k-points, 96-point k-mesh for the optics, 201 bands, k·p interpolation between the k-points): 2.5 min on 4 vCPUs (AMD EPYC)."]}}